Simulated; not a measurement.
{"fragment": "CH3NCH", "formula": "C2H4N", "face": "Mo₅Si₃(110)", "about": "Part of a network of reactions for the thermal atomic layer deposition of Mo5Si3 on itself. The slab was cut from the crystal at rev-vdW-DF2's lattice (a = 9.661, c = 4.905 Å), and is 6.8 Å thick, with its lowest 39% of atoms held and Si outermost. In rev-vdW-DF2 it had the lowest surface energy of 18 endings of 3 low-index faces that aren't polar, each in its smallest cell, at chemical potentials midway between those of the film's equilibria with its two neighbouring solids. In rev-vdW-DF2's tests of this slab with Cl, CO and an adatom, a finer k-mesh than the energies' moved an energy of adsorption by up to 0.01 eV (0.7%), a wider cell (where the site was the same) by 0.010 eV (0.5%), and more held layers by 0.11 eV (5.8%), where the percentages are of those energies' mean size.", "method": "Plane-wave PAW DFT. rev-vdW-DF2 made the structures and vibrations, from starts that learned potentials proposed, and r²SCAN+rVV10, optB88-vdW and RPBE are single points on those structures. optB88-vdW is close kin to rev-vdW-DF2, so their agreement shows little, and RPBE has no dispersion, so it binds large fragments too weakly. A star marks what is adsorbed. Each fragment is alone in its cell on a clean face, where a film that grows is crowded and rough. Energies are electronic, with no zero-point energy unless they say so. The slab is Mo30Si24, with its lowest 21 atoms held, in a cell of 1.01 nm² by 22.5 Å, with a dipole correction. Its k-mesh is 2×2 shifted for structures and 3×3 for energies, which are extrapolated from a Gaussian smearing of 0.2 eV. Each energy had a search for lower electronic states. rev-vdW-DF2's also tested for a magnet, and the other methods have spin only where it found one. Free molecules and solids were relaxed in rev-vdW-DF2 too, in cells and meshes of their own, and each method has one cutoff for them and the slab. Atoms count as bonded within 1.22 times the sum of their covalent radii plus 0.1 Å, and hollows of different stacking aren't told apart. Wavenumbers are with the slab held still, so by the reduced mass the stretch of a bond to one of its atoms is too low, by up to about half where that atom is much the lighter.", "search": "The learned potential PET-MAD relaxed 112 starts, which were made by docking it at random sites. It then tried 64 changes to the lowest. Another learned potential relaxed 144 more starts. DFT relaxed 4 of the proposed structures.", "known_errors": ["Against 9 binding energies of H, O and small molecules on Ru, Rh and Ir, derived from measurements, the mean absolute error was 0.33 eV (29% of the mean size) in rev-vdW-DF2, 0.49 (43%) in r²SCAN+rVV10, 0.33 (29%) in optB88-vdW and 0.29 (25%) in RPBE. In rev-vdW-DF2, all of them were too strong. RPBE's error is mostly that of NH₃ and two alkanes, which it binds too weakly or not at all. In rev-vdW-DF2, 7 differences between them of over 0.2 eV (0.61 on average) were 25% off, and 100% had the right sign. So rev-vdW-DF2 missed our pass mark (0.2 eV and 25%, with differences under 50% off and 85% right in sign). Trends between faces are barely tested. No measured case had a halogen, a precursor or a large ligand, or was on Mo or a compound.", "A random 75 early fragments were searched again, about three times as hard and from another seed. In rev-vdW-DF2 that found a state over 0.1 eV lower (3% of a mean formation energy) in 6 of them, by at most 0.8 eV. The larger ones among them had had about 50 to 65 starts on PET-MAD, where later ones have 112."], "formation_energy_eV": {"reaction": "2 CH4(g) + NH3(g) → CH3NCH* + 3.5 H2(g)", "rev-vdW-DF2": 1.48, "r²SCAN+rVV10": 1.78, "optB88-vdW": 1.45, "RPBE": 2.69, "range": "1.24 eV, 67% of their mean size (0.33 eV without RPBE)", "signs": "agree"}, "in_rev-vdW-DF2": {"bonded": "C to 1 Mo and 1 Si; N to 2 Mo", "bonds_to_the_slab_Å": {"C1–Si(s)": [1.9], "C1–Mo(s)": [2.28], "N3–Mo(s)": [2.11, 2.22]}, "own_bonds_Å": {"C1–H2": 1.1, "C1–N3": 1.37, "N3–C4": 1.47, "C4–H5": 1.1, "C4–H6": 1.1, "C4–H7": 1.1}, "bader_charge_e": -1.06, "bader_charges_e": {"C1": -0.36, "H2": 0.05, "N3": -1.16, "C4": 0.32, "H5": 0.03, "H6": 0.02, "H7": 0.03}, "work_function_eV": {"clean": 4.92, "with_it": 4.32}, "d_band_centre_of_the_bonded_atoms_when_clean_eV": -0.32, "largest_move_of_a_slab_atom_Å": 0.19, "wavenumbers_cm-1": "140 175 191 301 331 404 442 648 785 962 1080 1086 1223 1267 1390 1422 1431 2918 2962 2986 3033", "poses_and_their_eV_above_it_on_the_structures_mesh": [["C to 1 Mo and 1 Si; N to 2 Mo", 0.0], ["C to 2 Mo; N to 1 Mo and 1 Si", 0.29], ["C to 1 Mo and 1 Si; N to 1 Mo and 1 Si", 0.3], ["C to 1 Mo; N to 1 Mo", 0.54]], "structure_Å": "C1 0.00 0.00 0.63; H2 0.13 0.67 1.49; N3 0.45 -1.29 0.74; C4 0.96 -1.76 2.03; H5 1.63 -2.62 1.87; H6 1.51 -0.96 2.54; H7 0.11 -2.08 2.65; Si(s) -1.14 0.44 -0.83; Mo(s) 1.67 -0.39 -0.88; Mo(s) -0.12 -2.44 -0.94"}, "run_times": ["a search for a fragment's poses with the learned potential PET-MAD (61 atoms): 350 s on 16 vCPUs (AMD EPYC).", "relaxations with a learned potential, and not DFT (61 atoms): 19 s on one shared H100.", "rev-vdW-DF2 relaxation of a slab, 5 runs (54 to 61 atoms): 20 to 278 s each on 16 vCPUs (AMD EPYC, Intel Xeon).", "rev-vdW-DF2 single point on a slab, with a search for lower electronic states, 3 runs (54 to 61 atoms): 14 to 156 s each on 16 vCPUs (AMD EPYC, Intel Xeon).", "r²SCAN+rVV10 single point on a slab, with a search for lower electronic states, 2 runs (54 to 61 atoms): 105 to 111 s each on 16 vCPUs (AMD EPYC, Intel Xeon).", "optB88-vdW single point on a slab, with a search for lower electronic states, 2 runs (54 to 61 atoms): 19 to 138 s each on 16 vCPUs (AMD EPYC, Intel Xeon).", "RPBE single point on a slab, with a search for lower electronic states, 2 runs (54 to 61 atoms): 16 to 24 s each on 16 vCPUs (AMD EPYC).", "rev-vdW-DF2 force constants of an adsorbate by finite differences in the DFT code, 2 runs (61 atoms): 196 to 298 s each on 16 vCPUs (AMD EPYC, Intel Xeon)."]}